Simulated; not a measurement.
{"material": "amorphous Hf₉₁Zr₉ oxynitride with 7% N", "nominal_atomic_percent": {"Hf": 31.03, "N": 4.61, "O": 61.29, "Zr": 3.07}, "how_its_cells_were_made": "The learned potential PET-MAD-S 1.6 cooled 6 melts of about 99 atoms (starting temperature 4300 to 4500 K) at 94 to 300 K/ps, with its pressure corrected to DFT's, to 45% of their starting temperature, and then to 300 K in a few ps. VASP, in r²SCAN+rVV10 without spin, then relaxed each glass's atoms and volume at 0 K. Springs kept the hot anions from pairing. So fast a quench leaves more disorder than a real glass has, and the composition may really crystallise or unmix.", "cell": "Number 6 of 6. One cell's values scatter about the glass's.", "atoms_in_the_cell": {"Hf": 32, "N": 6, "O": 61, "Zr": 3}, "structure": {"method": "A learned potential's quench, last relaxed in r²SCAN+rVV10 by our DFT code.", "cubic_cell_side_angstrom": 10.787, "positions_angstrom": {"Hf": [[3.86, 8.64, 2.18], [9.73, 3.69, 9.73], [0.94, 4.99, 4.69], [9.62, 10.78, 4.21], [3.96, 6.86, 4.95], [6.11, 2.96, 1.61], [0.51, 8.78, 1.27], [1.83, 1.39, 6.32], [9.01, 9.32, 7.49], [3.31, 3.99, 3.0], [8.75, 7.11, 10.03], [1.03, 7.7, 7.77], [7.85, 1.19, 9.96], [6.84, 9.24, 5.07], [9.36, 6.09, 6.55], [4.25, 1.36, 9.06], [1.83, 1.22, 1.74], [4.48, 3.69, 6.46], [7.33, 1.42, 6.26], [9.3, 2.65, 2.67], [1.49, 9.15, 4.9], [1.22, 4.2, 7.74], [6.15, 6.26, 1.65], [4.23, 0.62, 4.21], [6.15, 4.23, 9.25], [3.17, 6.81, 10.06], [6.95, 4.68, 4.47], [6.31, 6.91, 7.36], [3.8, 9.3, 7.55], [0.86, 0.61, 9.38], [2.81, 3.67, 10.54], [0.37, 5.02, 1.46]], "N": [[8.06, 9.48, 3.3], [7.31, 7.55, 0.62], [2.69, 1.49, 10.48], [8.41, 10.38, 5.84], [7.95, 7.7, 6.14], [3.25, 4.91, 5.11]], "O": [[0.01, 9.15, 3.32], [1.95, 6.01, 8.59], [5.64, 2.49, 7.9], [1.15, 3.31, 5.8], [5.88, 0.28, 5.63], [1.86, 5.42, 2.97], [7.51, 6.34, 3.21], [5.31, 4.51, 2.98], [10.48, 4.13, 3.34], [7.61, 3.69, 2.85], [4.86, 7.68, 8.71], [5.3, 9.65, 3.57], [2.62, 7.96, 3.76], [9.83, 7.34, 8.19], [4.14, 3.31, 1.26], [10.69, 1.15, 2.73], [0.6, 0.24, 5.23], [0.69, 1.96, 7.85], [7.5, 8.48, 8.71], [3.06, 10.28, 5.6], [2.33, 8.15, 0.85], [10.01, 4.52, 7.91], [0.02, 8.56, 6.13], [0.82, 10.63, 0.59], [5.59, 1.35, 2.82], [4.84, 7.08, 3.1], [0.05, 9.86, 8.35], [6.56, 4.66, 0.47], [8.29, 4.6, 5.89], [5.05, 10.32, 8.83], [2.47, 8.54, 8.94], [5.31, 5.13, 7.63], [2.83, 10.45, 2.75], [9.86, 3.47, 0.97], [0.95, 3.68, 9.71], [10.06, 6.35, 4.63], [5.79, 2.07, 10.42], [3.71, 1.92, 5.81], [5.07, 9.83, 0.99], [7.81, 1.56, 1.41], [7.92, 0.5, 8.08], [6.12, 3.05, 5.39], [2.91, 2.07, 3.45], [1.68, 3.29, 1.56], [8.59, 1.75, 4.49], [2.7, 0.31, 7.97], [5.78, 6.03, 5.44], [0.72, 5.9, 6.5], [5.17, 8.39, 6.2], [7.35, 10.24, 0.05], [7.46, 5.83, 8.74], [10.44, 6.91, 1.99], [3.13, 3.23, 8.14], [9.85, 1.5, 9.94], [4.27, 4.99, 9.95], [10.08, 8.47, 10.62], [2.58, 7.89, 6.36], [7.87, 3.13, 9.28], [2.07, 5.55, 0.41], [4.7, 7.35, 0.59], [9.87, 5.57, 10.56]], "Zr": [[6.72, 10.55, 2.02], [9.11, 7.52, 3.35], [6.01, 8.75, 10.24]]}}, "density": {"method": "The volume that VASP's r²SCAN+rVV10 gave after the learned potential's quench.", "known_error": "It was 4% from the measured density (root mean square) in 45 oxide glasses and dense films.", "g_per_cm3": 9.32}, "thermal_conductivity": {"method": "Calculated by the harmonic theory of Allen and Feldman, in r²SCAN+rVV10 without spin, by our plane-wave PAW DFT code. That relaxed the cell's atoms again at its volume, to 0.003 eV/Å, and found its force constants by perturbation theory, at 500 eV and Γ. They were interpolated to 4×4×4 wavevectors, with the long-ranged forces of the Born charges. A mode's diffusivity sums its couplings to the others by the heat flux, and we gave that sum's delta function a Gaussian's standard deviation of 1.1 meV, which is four spacings of the lower half of the modes. The modes have Bose–Einstein statistics, and the structure is frozen at every temperature. Anharmonicity, the long free paths of sound waves, any electrons' heat and a film's interfaces are left out.", "known_error": "It usually reads low, and it failed its check on films. For about 55 bulk oxide glasses at room temperature, it gave a median 0.8 of the measured value, and 0.65 to 1.1 for eight in ten. About a quarter of those were measured as diffusivities, which we multiplied by our own heat capacities. For 19 oxide and nitride films the median was 0.8 too, but that range was 0.5 to 1.6, and it predicted the changes between one laboratory's films no better than assuming none. In–Zn and In–Ga–Zn oxides read 0.45 to 0.75, and no oxide of Hf or Zr could be checked. Other temperatures are nearly unchecked, and the cold values can be much lower still, as Si₃N₄'s was at 100 K.", "at_300_k_w_per_m_k": 0.872, "along_x_y_and_z_at_300_k_w_per_m_k": [0.848, 0.86, 0.908], "by_temperature_w_per_m_k": {"100 K": 0.426, "150 K": 0.59, "200 K": 0.715, "250 K": 0.806, "300 K": 0.872, "400 K": 0.954, "500 K": 0.999, "600 K": 1.03}}, "dielectric_response": {"method": "Perturbation theory in r²SCAN+rVV10 by our DFT code, on a shifted 2×2×2 mesh, with the ions' part from the harmonic modes at Γ. One soft mode can dominate that part in a cell.", "known_error": "These weren't themselves checked against measurements. In 356 oxide cells both constants were a median 2% above those of a method in VASP, whose static constant erred by about 25% against measured oxides. That one was 1.6 to 1.8 times too high for five of nine films with much La or Zr, and only 0.4 to 0.6 of the four highest measured constants, those of Nb₂O₅, SrTa₂O₆, LaLuO₃ and a bismuth borate.", "electronic_dielectric_constant": 4.74, "static_dielectric_constant": 20.5, "mean_born_charges_e": {"Hf": 5.02, "N": -3.12, "O": -2.57, "Zr": 4.91}}, "notes_on_the_results": {"remarks": ["2 of the 6 melts showed Bragg peaks at first, and ended amorphous only when cooled again, faster."]}, "run_times": ["r²SCAN+rVV10 relaxation, perturbation theory with a field and Allen–Feldman sums in our DFT code (102 atoms): 1,002 s on 16 vCPUs (AMD EPYC)."]}